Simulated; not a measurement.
{"formula": "SnB5O7F3", "space_group": "Cmc2_1", "property": "surface energy and band edges", "of": {"face": "(0 1 0)", "termination": "2 F, with F at 0.56 Å beneath it as cut"}, "method": {"name": "r²SCAN on a slab, with HSE06 for the band edges that are marked so", "program": "dft", "known_error": "In our tests on ten faces, ionisation energies were on average 0.4 eV off in HSE06 and 0.8 in r²SCAN, and up to 1.1 and 1.7 too low (MgO), and seven faces' affinities 0.3 and 0.4 eV off on average, and up to 0.9 and 1.2; the surface energy is untested."}, "notes": ["The band edges are the crystal's own, and leave out the face's states in the gap.", "The cut isn't flat, but goes round some atoms.", "The cut breaks 2.5 Sn–F (2.34 Å) bonds per nm², besides 5.0 Sn–F (2.73 Å) contacts, for the two new faces together.", "The slab is bare and stoichiometric. A learned potential (PET-OMat) chose its cut and starting positions, from which r²SCAN relaxed it, with its middle held. A reconstruction may have been missed.", "The remaining notes are on the crystal's structure and ground state.", "The gap in r²SCAN is typically 20 to 30% too narrow, by our tests.", "With spin–orbit coupling a gap in r²SCAN is usually too narrow, so it needn't be nearer the real one than the gap without."], "caution": "Some of these results are doubtful; see the notes after them.", "structure": {"cell": {"a": 9.973, "b": 8.668, "c": 8.098}, "sites": [["Sn", "4a", 0, 0.2233, 0], ["B", "4a", 0, 0.1804, 0.3765], ["B", "8b", 0.136, 0.359, 0.5698], ["B", "8b", 0.2347, 0.2423, 0.312], ["O", "4a", 0, 0.3157, 0.4905], ["O", "8b", 0.1146, 0.1769, 0.2684], ["O", "8b", 0.1515, 0.2759, 0.7227], ["O", "8b", 0.2436, 0.3249, 0.4549], ["F", "4a", 0, 0.0459, 0.4816], ["F", "8b", 0.134, 0.4811, 0.099]], "relaxed_in": "r²SCAN", "starting_structure": "a guess, made by putting other elements into another crystal's structure, and relaxing or resizing it with learned potentials", "slab": {"atoms": 160, "thickness_A": 21.7, "surface_cell": {"a": 8.1, "b": 9.97, "gamma": 90.0}}}, "values": {"surface_energy_J_per_m2": 0.19, "ionisation_energy_eV": 7.95, "electron_affinity_eV": 2.56, "ionisation_energy_hse06_eV": 8.49, "electron_affinity_hse06_eV": 2.22, "gap_at_face_eV": 4.39, "empty_surface_states_below_conduction_bottom_eV": 1.01, "tensile_surface_stress_averaged_over_directions_N_per_m": 0.0, "outer_atoms_move_out_from_slab_middle_A": {"F": -0.21}}, "ground_state": {"method": "r²SCAN", "program": "dft", "energy_above_hull_meV_per_atom": 0, "magnetic_order": "none"}, "notes_on_the_results": {"notes": ["The surface stress isn't converged with thickness: a thinner slab gives -0.2 N/m.", "The values leave out spin–orbit coupling, which takes the crystal's gap from 5.40 to 5.27 eV, and can move both band edges."]}, "run_times": {"this_property": ["The learned potential PET-OMat, first guess at the structure, which DFT may not use (32 atoms): 12 s on 4 vCPUs (Intel Xeon).", "The learned potential PET-OMat, screening and relaxations of candidate slabs (at most 128 atoms, 12 faces): 15 min on 16 vCPUs (AMD EPYC).", "r²SCAN relaxation in a fixed cell, 2 runs (4 k-points, cell with vacuum): 43 s (96 atoms, 9 steps) and 73 s (160 atoms, 8 steps) on 16 vCPUs (AMD EPYC).", "r²SCAN single point, 3 runs (cell with vacuum): from 18 s (96 atoms, 4 k-points) to 48 s (160 atoms, 9 k-points) on 16 vCPUs (AMD EPYC), summing to 85 s.", "r²SCAN single point (32 atoms, 54 k-points): 21 s on 4 vCPUs (AMD EPYC).", "r²SCAN single point with band energies (160 atoms, 9 k-points, bands at 14 k-points, cell with vacuum): 2.3 min on 16 vCPUs (AMD EPYC).", "r²SCAN single point with band energies, 2 runs (32 atoms, bands at 1 k-point): 14 s (3×3×3 k-mesh) and 17 s (32 k-points) on 4 vCPUs (AMD EPYC).", "HSE06 single point with band energies (32 atoms, 3×3×3 k-mesh, bands at 4 k-points): 40 s on 16 vCPUs (AMD EPYC).", "HSE06 single point (96 atoms, 4 k-points, cell with vacuum): 2.0 min on 16 vCPUs (AMD EPYC).", "Together these used 6.3 vCPU-hours."]}}